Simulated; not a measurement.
{"formula": "LiLaTiO4", "space_group": "P4/nmm", "property": "Bader charges", "method": {"name": "r²SCAN, with Bader's analysis of the density", "program": "our DFT code", "known_error": "In our tests on over 100 crystals, our DFT code's and VASP's mean charges of an element differed by 0.01 e in the median, and by about 0.3 e at most, in perchlorates, where our DFT code's match a calculation with all the electrons."}, "notes": ["Sites are numbered by element in the order of the structure's list, and are given only where an element's atoms differ by 0.05 e or more.", "A Bader charge is not an oxidation state: in a salt it's usually smaller, and in an alloy it also counts how the atoms share the space.", "Our own script averages the atoms' charges, and gives any maximum of the density on a bond between two like atoms of a non-metal or metalloid to those atoms.", "The remaining notes are on the crystal's structure and ground state.", "The gap in r²SCAN is typically 20 to 30% too narrow, by our tests."], "values": {"mean_charges_e": {"Li": 0.9, "La": 2.12, "Ti": 2.3, "O": -1.33}, "charges_of_unlike_sites_e": {"O1": -1.41, "O2": -1.35, "O3": -1.28}, "mean_basin_volumes_Å3": {"Li": 3.2, "La": 17.4, "Ti": 7.2, "O": 14.5}}, "structure": {"origin_choice": 2, "cell": {"a": 3.746, "c": 12.233}, "sites": [["Li", "2a", 0.75, 0.25, 0], ["La", "2c", 0.25, 0.25, 0.3816], ["Ti", "2c", 0.25, 0.25, 0.7965], ["O", "2c", 0.25, 0.25, 0.5768], ["O", "2c", 0.25, 0.25, 0.9416], ["O", "4f", 0.75, 0.25, 0.2428]], "relaxed_in": "r²SCAN", "starting_structure": "a measured one from the Crystallography Open Database"}, "ground_state": {"method": "r²SCAN", "program": "our DFT code", "energy_above_hull_meV_per_atom": 23, "magnetic_order": "none"}, "run_times": {"this_property": ["Our DFT code, r²SCAN single point with Bader charges (14 atoms, 200 k-points): 18 s on 4 vCPUs (AMD EPYC)."]}}